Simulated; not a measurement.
{"formula": "Mn2CoGa", "space_group": "Imm2", "property": "Bader charges", "method": {"name": "r²SCAN, with Bader's analysis of the density", "program": "our DFT code", "known_error": "In our tests on over 100 crystals, our DFT code's and VASP's mean charges of an element differed by 0.01 e in the median, and by about 0.3 e at most, in perchlorates, where our DFT code's match a calculation with all the electrons."}, "notes": ["A Bader charge is not an oxidation state: in a salt it's usually smaller, and in an alloy it also counts how the atoms share the space.", "Our own script averages the atoms' charges, and gives any maximum of the density on a bond between two like atoms of a non-metal or metalloid to those atoms.", "Electrons between the atoms, as in an electride, count as an atom's unless the density has a maximum there.", "The remaining notes are on the crystal's structure and ground state.", "r²SCAN can give a metal moments that are too large, or that the real one lacks, and can choose the wrong order.", "r²SCAN's large moments on Mn made several metals' volumes over 5% too large in our tests."], "caution": "The crystal's structure or ground state is in some doubt; see the notes after the results.", "structure": {"cell": {"a": 3.131, "b": 4.134, "c": 8.096}, "sites": [["Mn", "2a", 0, 0, 0], ["Mn", "2b", 0, 0.5, 0.2465], ["Co", "2a", 0, 0, 0.5008], ["Ga", "2b", 0, 0.5, 0.759]], "relaxed_in": "r²SCAN", "starting_structure": "a calculated one from the Materials Project"}, "values": {"mean_charges_e": {"Mn": 0.34, "Co": -0.39, "Ga": -0.29}, "mean_basin_volumes_Å3": {"Mn": 12.1, "Co": 13.5, "Ga": 14.6}}, "ground_state": {"method": "r²SCAN", "program": "our DFT code", "energy_above_hull_meV_per_atom": 0, "magnetic_order": "antiferromagnetic"}, "notes_on_the_results": {"notes": ["The remaining notes are on the crystal's structure and ground state.", "The crystal's relaxation began in space group F-43m with 4 atoms in the primitive cell, and didn't keep that symmetry.", "Against the structure on which the magnetic orders were first compared, the lowest one's relaxation strains the crystal by up to 35.4% and shifts atoms by up to 0.05 Å."]}, "run_times": {"this_property": ["Our DFT code, r²SCAN single point with Bader charges (8 atoms, 768 k-points, spin-polarised): 47 s on 16 vCPUs (Intel Xeon)."]}}